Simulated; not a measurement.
{"formula": "MnGeO2Br", "space_group": "P2_1/m", "property": "magnetic ground state among collinear orders", "method": {"name": "r²SCAN+U+rVV10 (U = 1.7 eV on Mn)", "program": "dft", "known_error": "On oxides and halides with a U in our tests, it told rightly whether a magnet has a net moment or is an antiferromagnet in 158 of 184, missed measured ordered moments by 0.3 μB on average, and gave an order to 10 of 11 that really have none. Its competing phases and elements may have used any of our builds. Put on one zero, their energies agreed within 0.13 meV per atom in nine of ten, but about one magnetic run in fifty ended in another state."}, "notes": ["The moments are spins alone, and a site's is that within a sphere whose radius is about 0.4 of its atom's shortest bond.", "In our tests on oxides, the gap in r²SCAN with a U missed measured ones by 0.5 eV on average, and was about as often too wide as too narrow."], "caution": "Some of these results are doubtful; see the notes after them.", "structure": {"cell": {"a": 6.354, "b": 3.872, "c": 6.961, "beta": 104.4}, "sites": [["Mn", "2e", 0.1692, 0.25, 0.4203], ["Ge", "2e", 0.125, 0.25, 0.8964], ["O", "2e", 0.9697, 0.25, 0.6383], ["O", "2e", 0.9641, 0.25, 0.0938], ["Br", "2e", 0.5003, 0.25, 0.7292]], "relaxed_in": "r²SCAN+U+rVV10 (U = 1.7 eV on Mn)", "starting_structure": "a calculated one from the Alexandria database"}, "values": {"magnetic_order": "antiferromagnetic", "kind_of_order_is_decided_in_this_method": true, "net_moment_μB_per_formula_unit": 0.0, "site_moments_μB": {"Mn": [4.18, -4.18], "Ge": [0.1, -0.1], "Br": [0.06, -0.06]}, "list_of_orders": [{"order": "the ground state's order (spins opposed in none of the Mn–Mn pairs at 3.28 Å, none at 3.89 Å, none at 4.55 Å, all at 5.99 Å and all at 6.93 Å)", "energy_meV_per_magnetic_atom": -84}, {"order": "spins opposed in none of the Mn–Mn pairs at 3.28 Å, none at 3.89 Å, all at 4.55 Å, all at 5.99 Å and all at 6.93 Å", "energy_meV_per_magnetic_atom": -68}, {"order": "spins opposed in all of the Mn–Mn pairs at 3.28 Å, none at 3.89 Å, none at 4.55 Å, all at 5.99 Å and none at 6.93 Å", "energy_meV_per_magnetic_atom": -67}, {"order": "spins opposed in all of the Mn–Mn pairs at 3.28 Å, none at 3.89 Å, all at 4.55 Å, all at 5.99 Å and none at 6.93 Å", "energy_meV_per_magnetic_atom": -65}, {"order": "parallel spins", "energy_meV_per_magnetic_atom": 0}]}, "ground_state": {"method": "r²SCAN+U+rVV10", "program": "dft", "energy_above_hull_meV_per_atom": 283}, "notes_on_the_results": {"notes": ["By their coarse meshes of k-points, the list's energies can be several meV off.", "Spins are parallel out to 4.51 Å, and opposed in all of the Mn–Mn pairs at 6.03 Å and in none at 6.35 Å. The spins form (001) layers 1.1 to 5.7 Å apart, two up and two down.", "This is the lowest state found from 12 collinear starts. The list's distances and energies, per Mn, are from rougher runs with fewer k-points, on the structure relaxed from parallel spins. With the two compared states relaxed and with the full k-points, this state lies 86 meV per Mn below parallel spins. The list leaves out further states, from −17.6 up. In the list, the state at 0 is a metal."]}}